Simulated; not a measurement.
{"material": "GaN with Sc on 25% of the cation sites, with the dopants filling adjacent basal planes in turn, stress-free", "series": ["GaN with 12 Sc on cation sites, in a cell of 48 formula units, stress-free: the dopants' arrangement changes", "GaN with n Sc on cation sites, in a cell of 48 formula units, with the dopants filling adjacent basal planes in turn, stress-free: the number n changes"], "method": "Plane-wave PAW DFT in our DFT code, with static nuclei, in a neutral periodic cell of 48 formula units, Ga36Sc12N48. Structures were searched with the learned potential PET-MAD, which also proposed the steps, and relaxed on r²SCAN+rVV10's forces at the k-point (¼, ¼, ¼). Values in r²SCAN, PBEsol and LDA are each relaxed again in that functional, on its own lattice, and HSE06's are single points on the r²SCAN+rVV10 structures. Energies, gaps and charges are taken on four k-points that include Γ, after a search for lower electronic states, which also tries spin in the main method, and in the others if the gap is narrow. A gap is between the last filled and the first empty level there, a defect's included. The smooth cutoff is centred at 570 eV, or 510 eV in HSE06. The cell's size and c/a are free, and it keeps its hexagonal or cubic shape. Coordinations are Hoppe's effective ones, with their weighted bond lengths. The layered structure is the wurtzite's own cell, relaxed with each column's mean buckling held at zero, so it needn't be a minimum. Rock salt and zinc blende have a quasi-random arrangement of their own. Two cells' levels are lined up by the mean electrostatic potential at their N atoms. There is no vibrational, surface or interface energy.", "known_errors": ["The checks against measurements give mean differences, for r²SCAN+rVV10 unless another method is named. Our marks were set beforehand. A value's is in brackets, and changes between compositions or stresses have to be within 50% of their size, with 80% going the right way.", "The lattice constant a, against AlScN and GaScN films: 0.8% off on 13 values (mark 1%); the changes are 31% off; 9 of 9 go the right way. This met our marks.", "The ratio c/a, against AlScN, AlBN, GaScN and ZnMgO films: 0.9% off on 20 values (mark 1.5%); the changes are 33% off; 12 of 12 go the right way. This met our marks.", "The HSE06 gap, against AlScN, AlBN, AlYN and ZnMgO films: 12% off on 13 values (mark 10%); the changes are 39% off; 7 of 8 go the right way. This missed our marks.", "The dopant's share past which rock salt is lower than wurtzite, against where it first appears in films: 33% off on 4 values (mark 25%). This missed our marks. It's 49% against 35 to 40% in AlScN, 37% against 58% in ZnMgO, and 19% against 30% in AlCrN.", "Other dopants weren't checked, nor the effects of vacancies or strain.", "VASP's r²SCAN+rVV10 differs by 1% on 7 energies (of 339 meV per formula unit on average).", "In undoped crystals, on 33 energies (of 350 meV per formula unit on average), the differences from the RPA are 3% for r²SCAN+rVV10, 5% for r²SCAN, 9% for PBEsol, 6% for LDA and 4% for HSE06.", "A doped cell's stress-free phases are searched twice, the second time harder. So a lower form may remain.", "Another quasi-random arrangement of the dopants changed 36 energies between phases by 5% on average, and 27 meV per formula unit at most."], "energy_over_the_wurtzite_phase_meV_per_formula_unit": {"layered hexagonal (held flat)": {"r²SCAN+rVV10": 311.5, "r²SCAN": 324.2, "PBEsol": 292.6, "LDA": 299.2, "HSE06": 319.2, "methods_agree_on_the_sign": "yes"}, "rock salt": {"r²SCAN+rVV10": 436.0, "r²SCAN": 493.4, "PBEsol": 419.8, "LDA": 415.8, "HSE06": 502.0, "methods_agree_on_the_sign": "yes"}, "zinc blende": {"r²SCAN+rVV10": 15.5, "r²SCAN": 16.1, "PBEsol": 19.7, "LDA": 19.3, "HSE06": 21.7, "methods_agree_on_the_sign": "yes"}}, "lowest_of_these": {"r²SCAN+rVV10": "wurtzite", "r²SCAN": "wurtzite", "PBEsol": "wurtzite", "LDA": "wurtzite", "HSE06": "wurtzite"}, "changes": {"from": "GaN with Sc on 25% of the cation sites, stress-free", "the wurtzite phase's own energy, in meV per formula unit": {"r²SCAN+rVV10": 36.4, "r²SCAN": 35.4, "PBEsol": 27.0, "LDA": 27.8, "HSE06": 34.8, "methods_agree_on_the_sign": "yes"}, "the layered hexagonal (held flat) phase's energy over the wurtzite phase's, in meV per formula unit": {"r²SCAN+rVV10": 43.3, "r²SCAN": 45.4, "PBEsol": 44.3, "LDA": 47.1, "HSE06": 43.1, "methods_agree_on_the_sign": "yes"}, "the rock salt phase's energy over the wurtzite phase's, in meV per formula unit": {"r²SCAN+rVV10": -36.4, "r²SCAN": -35.4, "PBEsol": -27.0, "LDA": -27.8, "HSE06": -34.8, "methods_agree_on_the_sign": "yes"}, "the zinc blende phase's energy over the wurtzite phase's, in meV per formula unit": {"r²SCAN+rVV10": -36.4, "r²SCAN": -35.5, "PBEsol": -27.1, "LDA": -27.8, "HSE06": -34.9, "methods_agree_on_the_sign": "yes"}, "the wurtzite phase's gap, in eV": {"r²SCAN+rVV10": -0.26, "r²SCAN": -0.26, "PBEsol": -0.25, "LDA": -0.24, "HSE06": -0.27, "methods_agree_on_the_sign": "yes"}, "the wurtzite phase's last filled and first empty levels, in eV": {"HSE06": [0.08, -0.19]}}, "phases": {"wurtzite": {"search": "PET-MAD relaxed 51 starts, of which 51 kept this phase, and r²SCAN+rVV10 refined 2.", "r²SCAN+rVV10": {"a_A": 3.251, "c_A": 5.266, "c_over_a": 1.62, "mean_u": 0.379, "least_and_most_buckling_of_a_column_A": [0.59, 0.69], "volume_per_cation_site_A3": 24.11, "by_element": {"Sc": {"coordination": 3.9, "bond_A": 2.04, "bader_charge_e": 1.85}, "Ga": {"coordination": 4.0, "bond_A": 1.966, "bader_charge_e": 1.65}, "N": {"coordination": 4.0, "bond_A": 1.982, "bader_charge_e": -1.7}}}, "r²SCAN": {"a_A": 3.258, "c_A": 5.277}, "PBEsol": {"a_A": 3.253, "c_A": 5.268}, "LDA": {"a_A": 3.222, "c_A": 5.224}, "gap_eV": {"r²SCAN+rVV10": 2.57, "r²SCAN": 2.57, "PBEsol": 2.13, "LDA": 2.35, "HSE06": 3.39}}, "layered hexagonal (held flat)": {"r²SCAN+rVV10": {"a_A": 3.45, "c_A": 4.465, "c_over_a": 1.294, "mean_u": 0.5, "least_and_most_buckling_of_a_column_A": [0.0, 0.0], "volume_per_cation_site_A3": 23.02, "by_element": {"Sc": {"coordination": 4.2, "bond_A": 2.045, "bader_charge_e": 1.88}, "Ga": {"coordination": 4.6, "bond_A": 2.044, "bader_charge_e": 1.69}, "N": {"coordination": 4.5, "bond_A": 2.044, "bader_charge_e": -1.74}}}, "r²SCAN": {"a_A": 3.455, "c_A": 4.482}, "PBEsol": {"a_A": 3.45, "c_A": 4.475}, "LDA": {"a_A": 3.42, "c_A": 4.429}, "gap_eV": {"r²SCAN+rVV10": 1.59, "r²SCAN": 1.57, "PBEsol": 1.12, "LDA": 1.32, "HSE06": 2.39}, "last_filled_and_first_empty_levels'_shifts_from_the_wurtzite_phase_eV": {"HSE06": [0.49, -0.5]}}, "rock salt": {"search": "PET-MAD relaxed 51 starts, of which 51 kept this phase, and r²SCAN+rVV10 refined 2.", "r²SCAN+rVV10": {"a_A": 4.289, "volume_per_cation_site_A3": 19.72, "by_element": {"Ga": {"coordination": 5.9, "bond_A": 2.124, "bader_charge_e": 1.72}, "Sc": {"coordination": 6.0, "bond_A": 2.192, "bader_charge_e": 1.92}, "N": {"coordination": 5.9, "bond_A": 2.139, "bader_charge_e": -1.77}}}, "r²SCAN": {"a_A": 4.298}, "PBEsol": {"a_A": 4.291}, "LDA": {"a_A": 4.253}, "gap_eV": {"r²SCAN+rVV10": 2.01, "r²SCAN": 1.98, "PBEsol": 1.47, "LDA": 1.54, "HSE06": 2.74}, "last_filled_and_first_empty_levels'_shifts_from_the_wurtzite_phase_eV": {"HSE06": [0.47, -0.17]}}, "zinc blende": {"search": "PET-MAD relaxed 51 starts, of which 51 kept this phase, and r²SCAN+rVV10 refined 2.", "r²SCAN+rVV10": {"a_A": 4.583, "volume_per_cation_site_A3": 24.07, "by_element": {"Ga": {"coordination": 4.0, "bond_A": 1.958, "bader_charge_e": 1.63}, "Sc": {"coordination": 4.0, "bond_A": 2.069, "bader_charge_e": 1.88}, "N": {"coordination": 3.9, "bond_A": 1.98, "bader_charge_e": -1.69}}}, "r²SCAN": {"a_A": 4.593}, "PBEsol": {"a_A": 4.586}, "LDA": {"a_A": 4.544}, "gap_eV": {"r²SCAN+rVV10": 2.8, "r²SCAN": 2.8, "PBEsol": 2.36, "LDA": 2.57, "HSE06": 3.62}, "last_filled_and_first_empty_levels'_shifts_from_the_wurtzite_phase_eV": {"HSE06": [-0.23, 0.01]}}}, "r²SCAN+rVV10_structure_of_the_wurtzite_phase": {"cell_A": [[9.754, 0.0, 0.0], [0.0, 11.263, 0.0], [0.0, 0.0, 10.532]], "fractional_positions": {"Sc": "0.0000 0.0000 0.9978; 0.1667 0.2500 0.9978; 0.0000 0.5000 0.9978; 0.1667 0.7500 0.9978; 0.3334 0.0000 0.9978; 0.5000 0.2500 0.9978; 0.3334 0.5000 0.9978; 0.5000 0.7500 0.9978; 0.6667 0.0000 0.9978; 0.8334 0.2500 0.9978; 0.6667 0.5000 0.9978; 0.8334 0.7500 0.9978", "Ga": "0.0000 0.1667 0.2583; 0.1667 0.4167 0.2583; 0.0000 0.0000 0.5006; 0.1667 0.2500 0.5006; 0.9999 0.1667 0.7433; 0.1666 0.4167 0.7433; 0.0000 0.6667 0.2583; 0.1667 0.9167 0.2583; 0.0000 0.5000 0.5006; 0.1667 0.7500 0.5007; 0.9999 0.6667 0.7433; 0.1666 0.9167 0.7433; 0.3333 0.1667 0.2583; 0.5000 0.4167 0.2583; 0.3334 0.0000 0.5006; 0.5000 0.2500 0.5006; 0.3333 0.1667 0.7433; 0.4999 0.4167 0.7433; 0.3333 0.6667 0.2583; 0.5000 0.9167 0.2583; 0.3334 0.5000 0.5006; 0.5000 0.7500 0.5006; 0.3333 0.6667 0.7433; 0.4999 0.9167 0.7433; 0.6667 0.1667 0.2583; 0.8333 0.4167 0.2583; 0.6667 0.0000 0.5006; 0.8334 0.2500 0.5006; 0.6666 0.1667 0.7433; 0.8333 0.4167 0.7433; 0.6667 0.6667 0.2583; 0.8333 0.9167 0.2583; 0.6667 0.5000 0.5006; 0.8334 0.7500 0.5006; 0.6666 0.6667 0.7433; 0.8333 0.9167 0.7433", "N": "0.0001 0.0000 0.2000; 0.1668 0.2500 0.2000; 0.0000 0.1666 0.4442; 0.1666 0.4166 0.4442; 0.0000 0.0000 0.6866; 0.1667 0.2500 0.6866; 0.0000 0.1667 0.9272; 0.1667 0.4167 0.9272; 0.0001 0.5000 0.2000; 0.1667 0.7500 0.2000; 0.0000 0.6666 0.4442; 0.1667 0.9166 0.4442; 0.0000 0.5000 0.6866; 0.1667 0.7500 0.6866; 0.0000 0.6667 0.9272; 0.1667 0.9167 0.9272; 0.3334 0.0000 0.2000; 0.5001 0.2500 0.2000; 0.3333 0.1666 0.4442; 0.5000 0.4166 0.4442; 0.3333 0.0000 0.6866; 0.5000 0.2500 0.6866; 0.3333 0.1667 0.9272; 0.5000 0.4167 0.9272; 0.3334 0.5000 0.2000; 0.5001 0.7500 0.2000; 0.3333 0.6666 0.4442; 0.5000 0.9166 0.4442; 0.3333 0.5000 0.6866; 0.5000 0.7500 0.6866; 0.3333 0.6667 0.9272; 0.5000 0.9167 0.9272; 0.6668 0.0000 0.2000; 0.8334 0.2500 0.2000; 0.6666 0.1666 0.4442; 0.8333 0.4166 0.4442; 0.6667 0.0000 0.6866; 0.8333 0.2500 0.6866; 0.6667 0.1667 0.9272; 0.8333 0.4167 0.9272; 0.6667 0.5000 0.2000; 0.8334 0.7500 0.2000; 0.6666 0.6666 0.4442; 0.8333 0.9166 0.4442; 0.6667 0.5000 0.6866; 0.8333 0.7500 0.6866; 0.6667 0.6667 0.9272; 0.8333 0.9167 0.9272"}}, "run_times": ["one phase's search with PET-MAD, and its r²SCAN+rVV10 relaxations in our DFT code, 4 runs (96 atoms): 151 to 190 s each on 8 vCPUs (AMD EPYC).", "one phase's search with PET-MAD, and its r²SCAN+rVV10 relaxations in our DFT code, 2 runs (96 atoms): 108 to 143 s each on 4 vCPUs (AMD EPYC).", "one route's r²SCAN+rVV10 relaxations and elastic bands in our DFT code, with starts and steps from PET-MAD (96 atoms): 527 s on 8 vCPUs (AMD EPYC).", "r²SCAN+rVV10 single points in our DFT code, with a search for lower electronic states and Bader charges (96 atoms): 672 s on 8 vCPUs (AMD EPYC).", "the phases, bands and saddle relaxed again in r²SCAN, in our DFT code, with steps from PET-MAD (96 atoms): 436 s on 8 vCPUs (AMD EPYC).", "r²SCAN single points in our DFT code, with a search for lower electronic states (96 atoms): 648 s on 8 vCPUs (Intel Xeon).", "the phases, bands and saddle relaxed again in PBEsol, in our DFT code, with steps from PET-MAD (96 atoms): 704 s on 8 vCPUs (Intel Xeon).", "PBEsol single points in our DFT code, with a search for lower electronic states (96 atoms): 90 s on 8 vCPUs (AMD EPYC).", "the phases, bands and saddle relaxed again in LDA, in our DFT code, with steps from PET-MAD (96 atoms): 715 s on 8 vCPUs (Intel Xeon).", "LDA single points in our DFT code, with a search for lower electronic states (96 atoms): 185 s on 8 vCPUs (Intel Xeon).", "HSE06 single points in our DFT code, with a search for lower electronic states (96 atoms): 1,681 s on 16 vCPUs (Intel Xeon)."]}